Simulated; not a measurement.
{"reaction": "Rh(allyl)(chd) + H2 → RhH(chd) + propene", "what": "Exchange of allyl in (allyl)(1,3-cyclohexadiene)rhodium with H2, in the gas", "ligands": {"allyl": "allyl", "chd": "1,3-cyclohexadiene"}, "about": "Each species is calculated as one uncharged molecule in vacuum, in its lowest form found, whatever its form in a real solid, liquid or vapour. Molecules are chosen to fill series, and some have never been made.", "series": ["Exchange of X in Rh(chd)X with H2, in the gas"], "method": {"program": "The DFT code, in Gaussian basis sets, with all electrons and scalar relativity (X2C).", "structures": "Shapes, conformers and spins were searched with the learned potential OrbMol-v2. The lowest few of each spin were then relaxed in PBE0-D3(BJ), which also gave the harmonic vibrations. That used x2c-TZVPPall on C and H, and the energies' basis on other atoms.", "energies": "Single points on those structures, each with a search for lower electronic states, in x2c-TZVPPall (quadruple zeta from K on) with added diffuse functions, and with no counterpoise correction. Open shells are unrestricted, and so is a singlet where that lowers it. Each species has the spin that is lowest in ωB97M-V, which is the main method. ωB97M(2) is a double hybrid. Its second-order term can fail badly for a partly filled d shell, above all in the first row.", "CCSD(T)": "On restricted Hartree–Fock orbitals, in x2c-TZVPPall, plus MP2's change on going to x2c-QZVPPall with added diffuse functions. Hf to Hg instead have cc-pwCVTZ-PP and cc-pwCVQZ-PP, with core potentials. The valence is correlated, with any shells just under it, and the rest is frozen. It isn't extrapolated to a complete basis.", "thermal_terms": "An ideal gas at 1 bar, of rigid rotors with PBE0-D3(BJ)'s unscaled harmonic vibrations. The entropy of modes under about 100 cm⁻¹ is damped by Grimme's formula. Only one conformer counts, so entropies and free energies of floppy molecules are rough. All the methods share these terms, and the spin–orbit shift.", "charges_and_bond_orders": "Intrinsic charges and spin populations come from the DFT code's own form of intrinsic atomic orbitals, and bond orders are Wiberg–Mayer indices in similar orbitals.", "spin_orbit_coupling": "Its shift is that of self-consistent two-component PBE0, in a triple-zeta basis with spin–orbit core potentials on heavy atoms. A light degenerate radical has its first-order lowering instead, and a free F, Cl or Br atom has its hydride's shift plus that lowering (an atom's from the DFT code's built-in PBE atom)."}, "check_against_measurements": "This reaction counts as unchecked, as the check had too few cases like it. On 30 measured exchange enthalpies (nearly all the mean, per ligand, of replacing all of a centre's halides, methyls or hydrides with HF or water), ωB97M-V is off by a mean of 5 kJ/mol (11%), and passes the marks that were set beforehand.", "check_of_the_search": "Of 139 random reactions that were searched again, with 2.5 times the effort and other random starts, 0 of 263 species and 2 of 32 saddles came out over 4 kJ/mol lower. The largest fall in a barrier was 41 kJ/mol (13%). The reaction enthalpies moved by a mean of 0.1 kJ/mol (0.04%). That leaves out 1 whose repeat hadn't ended.", "products_less_reactants": {"enthalpy_at_298_K_kJ_per_mol": {"ωB97M-V": 109.8, "PBE0-D3(BJ)": 115.4, "r²SCAN-D4": 124.7, "ωB97M(2)": 133.7, "CCSD(T)": 123.6}, "agreement": "The 5 values agree on its sign. They span 24 kJ/mol, or 22% of ωB97M-V's.", "its_parts_kJ_per_mol": {"ωB97M-V electronic energy": 98.0, "spin–orbit shift": -0.3, "PBE0-D3(BJ) zero-point energy": 17.0, "heating to 298 K": -4.8}, "PBE0-D3(BJ)_entropy_at_298_K_J_per_mol_K": 74, "ωB97M-V_Gibbs_energy_at_1_bar_kJ_per_mol": {"298 K": 88, "500 K": 72, "700 K": 58}, "D3(BJ)_dispersion's_part_of_PBE0's_value_kJ_per_mol": 12.4}, "barrier": {"path": "One step, in the reactant's spin, in which one molecule of the co-reactant binds to the centre, and passes a hydrogen to the leaving ligand's donor atom. No other mechanism was searched, and one may be faster. Oxidative addition followed by reductive elimination, a common path on a centre with d electrons to spare, wasn't searched.", "search": "It's the lowest found in 80 tries with the learned potential OrbMol-v2, refined in PBE0-D3(BJ). It was followed downhill to both sides in PBE0-D3(BJ) too.", "check_against_measurements": "This kind of step is unchecked, as the check had no such case. A check on 9 measured activation energies (of β-hydride elimination from alkyls of B, Al and Ga, and of the decay of SiH4, Si2H6 and GeH4) missed its marks, as only 5 gave a saddle in PBE0. With ωB97M-V added for such saddles, 9 of the same cases give one, and ωB97M-V is off by a mean of 10 kJ/mol (6.3%), and most on Si2H6, whose saddle lies under its products. Its changes between like molecules are 83% off, and too few are clear for a verdict.", "from_the_separate_reactants_to_the_saddle_without_tunnelling": {"enthalpy_at_298_K_kJ_per_mol": {"ωB97M-V": 179.1, "PBE0-D3(BJ)": 152.7, "r²SCAN-D4": 146.3, "ωB97M(2)": 178.5, "CCSD(T)": 175.9}, "agreement": "The 5 values agree on its sign. They span 33 kJ/mol, or 18% of ωB97M-V's.", "its_parts_kJ_per_mol": {"ωB97M-V electronic energy": 181.2, "spin–orbit shift": -0.2, "PBE0-D3(BJ) zero-point energy": 5.1, "heating to 298 K": -7.0}, "PBE0-D3(BJ)_entropy_at_298_K_J_per_mol_K": -112, "ωB97M-V_Gibbs_energy_at_1_bar_kJ_per_mol": {"298 K": 213, "500 K": 236, "700 K": 261}, "D3(BJ)_dispersion's_part_of_PBE0's_value_kJ_per_mol": -4.9}, "saddle_in_PBE0-D3(BJ)": {"imaginary_wavenumber_cm⁻¹": 1224, "breaking": [{"bond": "H–H", "length_Å": 0.998, "order": 0.45}, {"bond": "Rh–C", "length_Å": 3.249, "order": 0.09}], "forming": [{"bond": "C–H", "length_Å": 1.504, "order": 0.35}, {"bond": "Rh–H", "length_Å": 1.732, "order": 0.31}], "moving_hydrogen's_intrinsic_charge_e": 0.14, "centre's_intrinsic_charge_e": 0.49, "atoms_Å": "Rh 0.000 0.000 0.000; C 1.233 -3.005 -0.052; C -0.159 -2.990 -0.082; C -0.923 -1.922 0.387; H 1.745 -2.538 0.785; H 1.770 -3.820 -0.522; H -0.665 -3.737 -0.691; H -2.003 -1.996 0.396; H -0.521 -1.441 1.322; C -2.169 1.872 -0.471; C -1.155 2.136 -1.591; C 0.231 1.707 -1.182; C 0.722 1.969 0.124; C -0.218 1.741 1.165; C -1.495 1.299 0.749; H -2.697 2.792 -0.194; H -2.933 1.170 -0.808; H -1.436 1.593 -2.495; H -1.134 3.198 -1.862; H 0.965 1.666 -1.979; H 1.765 2.157 0.340; H 0.092 1.736 2.202; H -2.159 0.919 1.519; H 0.879 -0.855 -1.224; H 1.198 -1.695 -0.790"}}, "rates": {"method": "Transition-state theory for this one path, with no tunnelling or recrossing, for a free precursor molecule in 100 Pa of the co-reactant. It's capped where the step or its reverse would outrun the collisions of hard spheres 5 Å across. Oxidative addition followed by reductive elimination, a common path on a centre with d electrons to spare, wasn't searched. It's the forward rate alone, in the high-pressure limit, so a small molecule at a reactor's pressure can be far slower, and a surface far faster. The rates aren't checked against measurements, and an error of 10 kJ/mol changes one 8-fold at 300 °C. The methods share their entropies, whose error can be tenfold too, and isn't in the spread.", "200 °C": {"log10_of_the_rate_per_s": {"ωB97M-V": -15.7, "PBE0-D3(BJ)": -12.8, "r²SCAN-D4": -12.1, "ωB97M(2)": -15.7, "CCSD(T)": -15.4}, "spread_across_methods_in_powers_of_ten": 3.6, "in_ωB97M-V": {"set_by": "the saddle", "ΔH_kJ_per_mol": 176, "log10_of_the_prefactor_of_exp(−ΔH/RT)_per_s": 3.7}}, "300 °C": {"log10_of_the_rate_per_s": {"ωB97M-V": -12.3, "PBE0-D3(BJ)": -9.9, "r²SCAN-D4": -9.3, "ωB97M(2)": -12.2, "CCSD(T)": -12.0}, "spread_across_methods_in_powers_of_ten": 3.0, "in_ωB97M-V": {"set_by": "the saddle", "ΔH_kJ_per_mol": 176, "log10_of_the_prefactor_of_exp(−ΔH/RT)_per_s": 3.7}}, "400 °C": {"log10_of_the_rate_per_s": {"ωB97M-V": -9.8, "PBE0-D3(BJ)": -7.8, "r²SCAN-D4": -7.3, "ωB97M(2)": -9.8, "CCSD(T)": -9.6}, "spread_across_methods_in_powers_of_ten": 2.5, "in_ωB97M-V": {"set_by": "the saddle", "ΔH_kJ_per_mol": 175, "log10_of_the_prefactor_of_exp(−ΔH/RT)_per_s": 3.7}}}, "species": [{"species": "Rh(allyl)(chd)", "name": "(allyl)(1,3-cyclohexadiene)rhodium", "formula": "C9H13Rh", "spin": "singlet", "spins_tried": ["singlet", "triplet"], "starts_relaxed": {"by the learned potential": 54, "by DFT, until clearly higher": 3}, "in_PBE0-D3(BJ)": {"bonds_to_the_centre": [{"ligand": "allyl", "count": 1, "binds": "by 3 of its 3 possible donor atoms", "distances_Å": {"Rh–C": [2.144, 2.144, 2.166]}, "sum_of_those_bonds'_orders": 1.14, "ligand's_intrinsic_charge_e": -0.3}, {"ligand": "chd", "count": 1, "binds": "by 4 of its 4 possible donor atoms", "distances_Å": {"Rh–C": [2.102, 2.102, 2.17, 2.172]}, "sum_of_those_bonds'_orders": 1.63, "ligand's_intrinsic_charge_e": -0.18}], "angles_degrees": {"allyl–Rh–chd": [165]}, "centre's_charge_e": {"intrinsic": 0.49, "Bader": 0.37}, "dipole_moment_D": 0.71, "highest_filled_level_eV": -5.72, "orbital_gap_eV": 4.62, "zero_point_energy_kJ_per_mol": 512.0, "entropy_at_298_K_J_per_mol_K": 409, "strongest_harmonic_infrared_bands_[cm⁻¹,km/mol]": [[499, 24], [3026, 88], [3092, 24], [3171, 23], [3222, 24]], "atoms_Å": "Rh 0.000 0.000 0.000; C 1.197 -1.738 -0.383; C -0.099 -1.981 -0.869; C -1.196 -1.779 -0.015; H 1.430 -1.983 0.652; H 2.038 -1.739 -1.064; H -0.263 -2.049 -1.940; H -2.203 -1.811 -0.412; H -1.100 -2.027 1.041; C -1.092 1.980 -1.851; C 0.428 2.011 -2.079; C 1.199 1.599 -0.852; C 0.758 1.911 0.439; C -0.666 1.884 0.652; C -1.453 1.547 -0.455; H -1.526 2.970 -2.037; H -1.569 1.305 -2.564; H 0.703 1.353 -2.906; H 0.750 3.017 -2.375; H 2.263 1.440 -0.991; H 1.442 2.012 1.273; H -1.078 1.966 1.650; H -2.504 1.349 -0.277"}}, {"species": "H2", "name": "hydrogen", "formula": "H2", "smiles": "[H][H]", "spin": "singlet"}, {"species": "RhH(chd)", "name": "(1,3-cyclohexadiene)hydridorhodium", "formula": "C6H9Rh", "spin": "singlet", "spins_tried": ["singlet", "triplet"], "starts_relaxed": {"by the learned potential": 46, "by DFT, until clearly higher": 5}, "in_PBE0-D3(BJ)": {"bonds_to_the_centre": [{"ligand": "H", "count": 1, "distances_Å": {"Rh–H": 1.598}, "bond_order": 0.71, "relaxed_force_constant_N_per_m": 198, "ligand's_intrinsic_charge_e": -0.27}, {"ligand": "chd", "count": 1, "binds": "by 4 of its 4 possible donor atoms", "distances_Å": {"Rh–C": [2.017, 2.061, 2.166, 2.308]}, "sum_of_those_bonds'_orders": 1.85, "ligand's_intrinsic_charge_e": -0.09}], "angles_degrees": {"H–Rh–chd": [133]}, "centre's_charge_e": {"intrinsic": 0.36, "Bader": 0.3}, "dipole_moment_D": 2.42, "highest_filled_level_eV": -5.79, "orbital_gap_eV": 4.12, "zero_point_energy_kJ_per_mol": 346.0, "entropy_at_298_K_J_per_mol_K": 349, "strongest_harmonic_infrared_bands_[cm⁻¹,km/mol]": [[420, 30], [828, 33], [1962, 391], [3023, 39], [3047, 29]], "atoms_Å": "Rh 0.000 0.000 0.000; H -0.462 -1.186 0.967; C 1.145 2.630 0.425; C 1.898 1.742 1.417; C 1.742 0.284 1.064; C 1.993 -0.139 -0.273; C 1.555 0.786 -1.287; C 0.900 1.934 -0.883; H 1.690 3.565 0.248; H 0.179 2.926 0.846; H 2.968 1.987 1.413; H 1.545 1.923 2.433; H 1.951 -0.426 1.856; H 2.444 -1.088 -0.534; H 1.559 0.483 -2.327; H 0.374 2.505 -1.641"}}, {"species": "propene", "name": "propene", "formula": "C3H6", "smiles": "C=CC", "spin": "singlet"}], "run_times": ["search over shapes, conformers and spins, with the learned potential OrbMol-v2, 4 runs (2 to 23 atoms): 10 to 290 s each on 4 vCPUs (AMD EPYC).", "PBE0-D3(BJ) relaxations and vibrations, in the DFT code, 2 runs (16 to 23 atoms): 281 to 526 s each on 8 vCPUs (AMD EPYC).", "single points in four functionals, with PBE0's charges and bond orders, in the DFT code, 2 runs (16 to 23 atoms): 216 to 414 s each on 8 vCPUs (AMD EPYC).", "PBE0-D3(BJ) relaxations and vibrations, in the DFT code, 2 runs (2 to 9 atoms): 3 to 12 s each on 4 vCPUs (AMD EPYC).", "single points in four functionals, with PBE0's charges and bond orders, in the DFT code, 2 runs (2 to 9 atoms): 10 to 27 s each on 4 vCPUs (AMD EPYC).", "PBE0 single points without and with spin–orbit coupling, in the DFT code, 2 runs (23 to 25 atoms): 18 to 113 s each on 8 vCPUs (AMD EPYC, Intel Xeon).", "CCSD(T) in a triple-zeta basis, and MP2 in a quadruple-zeta one, in the DFT code (23 atoms): 30 s on one H200.", "PBE0 single points without and with spin–orbit coupling, in the DFT code, 3 runs (2 to 16 atoms): 3 to 19 s each on 4 vCPUs (AMD EPYC).", "CCSD(T) in a triple-zeta basis, and MP2 in a quadruple-zeta one, in the DFT code (2 atoms): 3 s on 4 vCPUs (AMD EPYC).", "CCSD(T) in a triple-zeta basis, and MP2 in a quadruple-zeta one, in the DFT code (16 atoms): 251 s on 16 vCPUs (AMD EPYC).", "CCSD(T) in a triple-zeta basis, and MP2 in a quadruple-zeta one, in the DFT code (9 atoms): 7 s on 8 vCPUs (AMD EPYC).", "search for the saddle point, with the learned potential OrbMol-v2, 2 runs (25 atoms): 1,005 to 1,550 s each on 4 vCPUs (AMD EPYC).", "PBE0-D3(BJ) saddle search and vibrations, in the DFT code (25 atoms): 644 s on 16 vCPUs (AMD EPYC).", "single points in four functionals, with PBE0's charges and bond orders, in the DFT code (25 atoms): 953 s on 16 vCPUs (Intel Xeon).", "CCSD(T) in a triple-zeta basis, and MP2 in a quadruple-zeta one, in the DFT code (25 atoms): 40 s on one H100."]}